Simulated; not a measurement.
{"formula": "Li2SeO4", "space_group": "R-3", "property": "refractive index and optical absorption", "method": {"name": "r²SCAN by independent particles, moved to HSE06's gap, without excitons, local fields, phonons or spin–orbit coupling", "program": "dft", "known_error": "In our tests on 54 crystals with direct gaps over 1.2 eV, it missed the refractive index measured below the gap by 3% on average, while Abbe numbers were about a quarter too high, and absorption near the edge was often only half the measured."}, "notes": ["The onsets share the error of HSE06's gap. In our tests on 19 crystals other than halides to which it gave over 6 eV, HSE06 missed the measured gap, mostly an edge of absorption, by 0.65 eV on average, and was usually too narrow.", "The remaining notes are on the crystal's structure and ground state.", "The gap in r²SCAN is typically 20 to 30% too narrow, by our tests."], "structure": {"cell": {"a": 13.954, "c": 9.306}, "sites": [["Li", "18f", 0.0163, 0.2081, 0.0856], ["Li", "18f", 0.0196, 0.212, 0.4154], ["Se", "18f", 0.0147, 0.2126, 0.7503], ["O", "18f", 0.0039, 0.3244, 0.7486], ["O", "18f", 0.0786, 0.2086, 0.8967], ["O", "18f", 0.0812, 0.2094, 0.606], ["O", "18f", 0.1042, 0.215, 0.2501]], "relaxed_in": "r²SCAN", "starting_structure": "a measured one from the Crystallography Open Database"}, "values": {"refractive_index_at_long_wavelengths": 1.6, "electronic_permittivity": 2.56, "refractive_index_at_589_nm": 1.62, "refractive_index_at_589_nm_by_polarisation": {"across c": 1.61, "along c": 1.62}, "birefringence_at_long_wavelengths": 0.008, "birefringence_at_589_nm": 0.008, "abbe_number": 60, "onset_of_direct_absorption_at_1_per_μm_eV": 6.73, "onset_above_band_gap_eV": 0.46, "onset_of_direct_absorption_at_10_per_μm_eV": 7.26, "direct_absorption_at_589_nm_per_μm": 0, "efficiency_of_an_ideal_solar_cell_0.5_μm_thick_by_direct_absorption_percent": 0.0}, "ground_state": {"method": "r²SCAN", "program": "dft", "energy_above_hull_meV_per_atom": 0, "magnetic_order": "none"}, "notes_on_the_results": {"notes": ["Every transition is moved up by 1.35 eV, which makes the least direct gap 6.33 eV, as in HSE06. The band gap in HSE06 is 6.27 eV, and without phonons nothing is absorbed between the two.", "The transition across r²SCAN's least direct gap, at Γ, is weak: its Kane energy 2|p|²/m is 0.19 eV, as a mean over polarisations (0.00 across c and 0.57 along c). That is summed over the 2 transitions within about 0.03 eV of the lowest. The first transition at that point whose mean Kane energy is 1 eV or more lies 0.86 eV higher.", "Direct absorption that is under 1 per μm, but can still matter in a thick piece, begins at the least direct gap of 6.33 eV.", "Some polarisation reaches 1 per μm at 6.45 eV, and at 6.86 eV all of them do, a spread of 0.40 eV. By axis, it is first reached at 6.86 eV across c and 6.45 eV along c.", "Up to 13 eV, the mean ε₂, smoothed by 0.1 eV, has peaks of 2.3 at 8.6 eV, 3.5 at 10.9 eV and 5.3 at 12.4 eV."]}, "run_times": {"this_property": ["HSE06 single point with band energies (42 atoms, 3×3×3 k-mesh, bands at 4 k-points): 67 s on 16 vCPUs (AMD EPYC).", "r²SCAN single point with independent-particle optics (42 atoms, 28 k-points, 255 bands, k·p interpolation between the k-points): 2.1 min on 4 vCPUs (AMD EPYC).", "r²SCAN single point with independent-particle optics (42 atoms, 28 k-points, 1 k-point for the optics, 75 empty bands): 26 s on 16 vCPUs (AMD EPYC).", "Together these used 33 vCPU-minutes."]}}